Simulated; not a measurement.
{"formula": "Tl2Se3", "space_group": "C2/c", "property": "lattice thermal conductivity", "of": {"temperature_K": 300}, "method": {"name": "harmonic phonons by finite displacements in r²SCAN+rVV10", "program": "Our DFT code for the forces and phonopy 4.13 for the interpolation, with our own scripts for the force constants and sums", "known_error": "In our tests of r²SCAN, 11 of 136 crystals with a measured structure had an imaginary mode, and in 7 crystals whose lowest mode was at 20i to 73i cm⁻¹, VASP's lay within 9 cm⁻¹ of it."}, "notes": ["The vibrations are calculated without spin–orbit coupling, which can shift them with such heavy atoms.", "The remaining notes are on the crystal's structure and ground state.", "Without spin–orbit coupling, a narrow gap in r²SCAN+rVV10 of a compound of Sb, Te, Hg or Tl can be too wide as well as too narrow."], "caution": "Some of these results are doubtful; see the notes after them.", "values": {"conductivity_W_per_m_K": null}, "structure": {"cell": {"a": 12.503, "b": 6.338, "c": 7.442, "beta": 110.74}, "sites": [["Tl", "8f", 0.1104, 0.1724, 0.4719], ["Se", "4e", 0, 0.644, 0.25], ["Se", "8f", 0.1869, 0.3373, 0.0648]], "relaxed_in": "r²SCAN+rVV10", "starting_structure": "a calculated one from the Materials Project"}, "ground_state": {"method": "r²SCAN+rVV10", "program": "our DFT code", "energy_above_hull_meV_per_atom": 36, "magnetic_order": "none"}, "notes_on_the_results": {"notes": ["No conductivity was calculated, since the Boltzmann equation needs every phonon to be real.", "There are imaginary modes at 5 of the 6 wavevectors that were calculated. The lowest calculated mode is 36i cm⁻¹ at Γ. It has 81% of its kinetic energy on Se and 19% on Tl. Se moves furthest. So the crystal would distort at 0 K, unless zero-point motion prevents it. Heat can make such a structure stable, which harmonic phonons can't show.", "The remaining notes are on the crystal's structure and ground state.", "Learned potentials relaxed some other structures of this formula and put them higher, and DFT didn't calculate them, so one may still be lower."]}, "run_times": {"this_property": ["Our DFT code, r²SCAN+rVV10 single point, 71 runs: from 18 s (10 atoms, 192 k-points) to 69 s (20 atoms, 96 k-points) on 16 vCPUs, summing to 42 min.", "Our DFT code, r²SCAN DFPT permittivity and Born charges with their ground state (10 atoms, 96 k-points, 294-point k-mesh for the density and further k-points of its own for the field's response): 1.8 min on 16 vCPUs (AMD EPYC).", "phonopy, phonon spectrum and thermal properties from given force constants (10 atoms): 4 s on 4 vCPUs (AMD EPYC).", "phonopy, phonon density of states from given force constants (10 atoms): 3 s on 4 vCPUs (AMD EPYC).", "Together these used 12 vCPU-hours."]}}